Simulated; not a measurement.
{"formula": "C10H18O4", "space_group": "P2_1/c", "property": "effective masses", "method": {"name": "r²SCAN+rVV10 without spin–orbit coupling or phonons, as the bare bands' conductivity masses, averaged over each edge's carriers at 300 K", "program": "The DFT code and BoltzTraP2 26.3.1"}, "notes": ["A carrier's mass is the harmonic mean over directions.", "The distance to the next band is the least at one k-point, among the states within 0.1 eV of the edge.", "Values are capped at 50 mₑ. A heavier mass is only rough, and the interpolation's noise can make it far too light.", "Coordinates of k are in the reciprocal axes of the conventional cell.", "The remaining notes are on the crystal's structure and ground state.", "In a crystal of molecules, the gap in r²SCAN+rVV10 was typically 35 to 45% narrower than by G₀W₀ in our tests."], "values": {"electron_mass_mₑ": 6.6, "electron_masses_by_direction_mₑ": {"along b": 4.0, "along c": 5.4, "normal to the bc plane": "over 50"}, "electron_density_of_states_mass_mₑ": 8.4, "effective_density_of_conduction_states_at_300_K_per_cm3": 6.1e+20, "conduction_bottom_at": "near k = (0.5, 0.36, 0)", "distance_to_the_next_conduction_band_eV": 0.0, "hole_mass_mₑ": 3.6, "hole_masses_by_direction_mₑ": {"along [10−1]": 1.3, "along b": 23, "at 7° from [101]": "over 50"}, "hole_density_of_states_mass_mₑ": 12, "effective_density_of_valence_states_at_300_K_per_cm3": 1.1e+21, "valence_top_at": "zone-boundary point k = (0.5, 0.5, 0)", "distance_to_the_next_valence_band_eV": 0.0}, "structure": {"cell": {"a": 10.75, "b": 4.937, "c": 9.461, "beta": 95.96}, "sites": [["C", "4e", 0.0281, 0.0455, 0.4333], ["C", "4e", 0.1483, 0.6031, 0.9108], ["C", "4e", 0.2088, 0.5089, 0.7808], ["C", "4e", 0.3214, 0.683, 0.7584], ["C", "4e", 0.3953, 0.5938, 0.6414], ["H", "4e", 0.0406, 0.5156, 0.1597], ["H", "4e", 0.0468, 0.2641, 0.4398], ["H", "4e", 0.1298, 0.6784, 0.4029], ["H", "4e", 0.1413, 0.5148, 0.6858], ["H", "4e", 0.2156, 0.5743, 1.0047], ["H", "4e", 0.2381, 0.2024, 0.2952], ["H", "4e", 0.2947, 0.6056, 0.2368], ["H", "4e", 0.3872, 0.6889, 0.8546], ["H", "4e", 0.4565, 0.185, 0.95], ["O", "4e", 0.3684, 0.1039, 0.065], ["O", "4e", 0.4921, 0.749, 0.1275]], "relaxed_in": "r²SCAN+rVV10", "starting_structure": "a measured one from the Crystallography Open Database"}, "ground_state": {"method": "r²SCAN+rVV10", "program": "dft", "energy_above_hull_meV_per_atom": 78, "magnetic_order": "none"}, "notes_on_the_results": {"notes": ["Electrons, whose edge lies at a point near k = (0.5, 0.36, 0): 3.96 mₑ along b, 5.38 along c and 53 normal to the bc plane, with a harmonic mean of 6.56. Their density-of-states mass, with all bands and valleys, is 8.40 mₑ. At the edge's own wavevector, the next band lies 0.20 eV higher. Among the states within 0.1 eV of the edge, that vertical distance falls to zero.", "The valence band comes within 0.02 eV of its top at a point near k = (0.5, 0.36, 0) too.", "Holes, whose edge lies at the zone-boundary point k = (0.5, 0.5, 0): 1.28 mₑ along [10−1], 23.1 along b and 280 at 7° from [101], with a harmonic mean of 3.61. Their band comes within 0.02 eV of that edge at a point near k = (0.5, 0.36, 0), where the gap counts as direct. Their density-of-states mass, with all bands and valleys, is 12.1 mₑ. Two bands meet at the edge, to within 5 meV.", "The remaining notes are on the crystal's structure and ground state.", "Its volume ends 7% smaller than in the measured structure from which it began. The calculation leaves out thermal and zero-point expansion."], "on_the_method": {"known_error": "We have no test on crystals of molecules or on bands as narrow as its electrons' and holes', whose masses depend strongly on the functional, and whose real carriers often hop as small polarons."}}, "run_times": {"this_property": ["r²SCAN+rVV10 single point with band energies, 7 runs (64 atoms, 24 k-points): from 11 s (bands at 1 k-point) to 52 s (bands at 320 k-points) on 16 vCPUs (Intel Xeon), summing to 3.5 min.", "BoltzTraP2, band interpolation and Boltzmann transport (64 atoms, 8 bands, 539 irreducible k-points): 13 s on 4 vCPUs (AMD EPYC).", "Together these used 56 vCPU-minutes."]}}